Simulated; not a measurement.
{"formula": "Mg30MnFeO32", "space_group": "P4/mmm", "property": "effective masses", "method": {"name": "r²SCAN+U without spin–orbit coupling or phonons, as the bare bands' conductivity masses, averaged over each edge's carriers at 300 K", "program": "The DFT code and BoltzTraP2 26.3.1"}, "notes": ["A carrier's mass is the harmonic mean over directions.", "The distance to the next band is the least at one k-point, among the states within 0.1 eV of the edge.", "A density-of-states mass is that of one band with both spins which would hold as many carriers.", "The moments are held in their order, which a real crystal may have lost at 300 K. Another order, even of nearly the same energy, can halve or double a heavy mass.", "Values are capped at 50 mₑ. A heavier mass is only rough, and the interpolation's noise can make it far too light.", "The calculated cell is nearly 32 copies of a smaller one. That folds the bands, so the next band can be the same one, brought from another wavevector.", "These masses can depend strongly on the U, and with the same U two codes differed by a quarter in one of our tests. Real carriers in such a crystal may hop as small polarons, which are left out.", "The remaining notes are on the crystal's structure and ground state.", "In our tests on oxides, the gap in r²SCAN with a U missed measured ones by 0.5 eV on average, and was about as often too wide as too narrow.", "r²SCAN+U can choose the wrong magnetic order, or give one to a crystal that really has none."], "caution": "Some of these results are doubtful; see the notes after them.", "values": {"electron_mass_mₑ": 13, "electron_masses_by_direction_mₑ": {"in the ab plane": 17, "along c": 9.2}, "electron_density_of_states_mass_mₑ": 3.5, "effective_density_of_conduction_states_at_300_K_per_cm3": 1.6e+20, "distance_to_the_next_conduction_band_of_its_spin_eV": 0.0, "distance_to_the_conduction_bottom_of_the_other_spin_eV": 0.03, "hole_mass_mₑ": "over 50", "hole_masses_by_direction_mₑ": {"in the ab plane": "over 50", "along c": "over 50"}, "hole_density_of_states_mass_mₑ": 13, "effective_density_of_valence_states_at_300_K_per_cm3": 1.2e+21, "distance_to_the_next_valence_band_of_its_spin_eV": 0.26, "distance_to_the_valence_top_of_the_other_spin_eV": 0.98}, "structure": {"cell": {"a": 8.446, "c": 8.425}, "sites": [["Mg", "1a", 0, 0, 0], ["Mg", "1b", 0, 0, 0.5], ["Mg", "2e", 0, 0.5, 0.5], ["Mg", "2f", 0, 0.5, 0], ["Mg", "4j", 0.2489, 0.2489, 0], ["Mg", "4k", 0.2502, 0.2502, 0.5], ["Mg", "8s", 0.2498, 0, 0.2503], ["Mg", "8t", 0.2476, 0.5, 0.2511], ["Mn", "1c", 0.5, 0.5, 0], ["Fe", "1d", 0.5, 0.5, 0.5], ["O", "2g", 0, 0, 0.2498], ["O", "2h", 0.5, 0.5, 0.2563], ["O", "4i", 0, 0.5, 0.2497], ["O", "4l", 0.2491, 0, 0], ["O", "4m", 0.249, 0, 0.5], ["O", "4n", 0.2439, 0.5, 0], ["O", "4o", 0.2423, 0.5, 0.5], ["O", "8r", 0.2505, 0.2505, 0.2498]], "relaxed_in": "r²SCAN+U (U = 1.7 eV on Mn and 2.5 eV on Fe)", "starting_structure": "a calculated one from the Materials Project"}, "ground_state": {"method": "r²SCAN+U", "program": "dft", "energy_above_hull_meV_per_atom": 6, "magnetic_order": "ferrimagnetic", "kind_of_order_is_decided_in_this_method": false}, "notes_on_the_results": {"notes": ["Holes: 160 mₑ in the ab plane and 61000 along c, with a harmonic mean of 240. Their density-of-states mass, that of one band with both spins which would hold as many carriers as all their valleys do, is 13.2 mₑ. At the edge's own wavevector, the next band of its spin lies 0.32 eV lower. Among the states within 0.1 eV of the edge, that vertical distance falls to about 0.26 eV. The other spin's edge lies about 0.98 eV lower.", "The remaining notes are on the crystal's structure and ground state.", "The lowest calculated mixture of competing phases rests on the fitted energy of Fe, with which that metal's compounds are usually off by 0.1 eV for each of its atoms, and seldom by over 0.3. Alloys and other metal-rich compounds of Fe are left out in r²SCAN+U, and one of them might lower the mixture.", "The magnetic order is undecided, since the lowest states are too close to rank with confidence."], "on_the_method": {"known_error": "We have no test on magnets or on bands as narrow as its electrons' and holes', whose masses depend strongly on the functional and the U, and whose real carriers often hop as small polarons."}}, "run_times": {"this_property": ["r²SCAN+U single point with band energies, 9 runs (64 atoms, 96 k-points, spin-polarised): from 48 s (bands at 1 k-point) to 7.0 min (bands at 160 k-points) on 16 vCPUs (Intel Xeon), summing to 34 min.", "BoltzTraP2, band interpolation and Boltzmann transport (64 atoms, 7 bands, 180 irreducible k-points): 7 s on 4 vCPUs (AMD EPYC).", "Together these used 9.1 vCPU-hours."]}}